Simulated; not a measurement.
{"formula": "AgF2", "space_group": "I4/mcm", "property": "electric field gradients and quadrupole couplings", "method": {"name": "r²SCAN", "program": "dft", "known_error": "In our tests on 74 crystals, 83 quadrupole couplings of various elements lay typically 10% from the measured ones, and within 25% four times in five, though small ones can be far off."}, "notes": ["The gradients are for atoms at rest. Vzz is the tensor's principal value of largest size. A site's number counts its element's sites in the structure's order."], "caution": "The crystal's structure or ground state is in some doubt; see the notes after the results.", "values": {"sites": {"Ag1": {"Vzz_1e21_V_per_m2": -2.06, "asymmetry": 0.0, "Vzz_axis": "along c"}, "Ag2": {"Vzz_1e21_V_per_m2": -17.2, "asymmetry": 0.06, "Vzz_axis": "at right angles to c"}, "F": {"Vzz_1e21_V_per_m2": 18.0, "asymmetry": 0.25}}}, "structure": {"cell": {"a": 5.533, "c": 10.828}, "sites": [["Ag", "4a", 0, 0, 0.25], ["Ag", "4d", 0, 0.5, 0], ["F", "16l", 0.1808, 0.6808, 0.1269]], "relaxed_in": "r²SCAN", "starting_structure": "a calculated one from the Alexandria database"}, "ground_state": {"method": "r²SCAN", "program": "dft", "energy_above_hull_meV_per_atom": 23, "magnetic_order": "none"}, "notes_on_the_results": {"notes": ["By Löwdin's projections, Ag1's d orbitals hold 9.73 electrons, and dxy + dx²−y² − (dxz + dyz)/2 − dz² is −0.06, with z along the axis of Vzz; Ag2's d orbitals hold 9.15 electrons, and dxy + dx²−y² − (dxz + dyz)/2 − dz² is −0.74, with z along the axis of Vzz. These counts move charge from anions to cations, so they compare only between sites with like neighbours, and to about 0.03 electron. A positive imbalance makes Vzz more positive, but uneven p orbitals, which aren't counted, often outweigh it.", "The remaining notes are on the crystal's structure and ground state.", "The crystal lies 23 meV per atom above another structure of this formula, a measured one (COD 1509321) in space group Pbca.", "In r²SCAN, a gap as narrow as this crystal's is often half the real one, or less."]}, "run_times": {"this_property": ["r²SCAN single point with electric field gradients (12 atoms, 245 k-points): 11 s on 4 vCPUs (Intel Xeon).", "r²SCAN single point (12 atoms, 245 k-points): 7 s on 4 vCPUs (Intel Xeon).", "Together these used 72 vCPU-seconds."]}}